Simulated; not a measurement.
{"series": "N on Se's site in different crystals", "what_changes": "the host, in order of its band gap", "about": "These values are gathered from the members' own records, and the series may have further members that aren't given here. A pair of members is compared in the methods that have both. The methods disagree on it if two put it in opposite orders, each by more than any stated margin, and it's otherwise too close to tell if one is within that margin. Signs are counted likewise. A percentage is null where the mean size is within the margin. Agreement between methods doesn't show that they're right.", "quantities": [{"quantity": "the donor level, at which it stops being positive, in eV below the conduction-band bottom", "methods_and_checks": ["Each member is one guest atom in a supercell at one k-point, corrected for the cell's size, and usually by a larger cell in r²SCAN, which in narrow gaps has four. With VASP its structures were searched for in PBEsol and relaxed in r²SCAN, with rVV10 where that is named. The hybrids HSE06 and DD-RSH-CAM, in our DFT code, start mainly from those and from each other's, and r²SCAN's levels are set against HSE06's band edges, so the three aren't independent. Spin–orbit coupling is left out. Where an element has several sites, members may be on different ones. A value that isn't settled is left out, and the members' own records have further doubts. On 104 measured levels r²SCAN was 14% of the gap off on average, which passed our mark. It missed on 3d metals on a site and in Ge. On 105 measured levels HSE06 was 13% of the gap off on average, which passed our mark. It missed on 3d metals on a site, on interstitials and in Ge. On 98 measured levels DD-RSH-CAM was 16% of the gap off on average, which passed our mark. It missed on 3d metals on a site, on interstitials, in Ge, on single acceptors, on interstitial hydrogen and on 3d metals. The tests of the method as it's run here weren't blind: the calculation, and our rules for which values count, were refined after results on those cases had been seen, though nothing was fitted to them. In earlier blind tests against measurement, all three passed our mark on hydrogen and missed it on single donors, and r²SCAN passed it on 3d metals and missed it on single acceptors. A level in the gap is never negative, so the tally of signs says nothing here."], "members": [{"member": "PbSe (Fm-3m)", "note": "None was found in each method."}, {"member": "Bi2Se3 (R-3m)", "note": "It is (+5/−1) in HSE06. None was found in r²SCAN+rVV10 and DD-RSH-CAM.", "HSE06": 0.77}, {"member": "As2Se3 (C2/m)", "note": "None is counted, though there may be one, in r²SCAN+rVV10. It isn't settled in HSE06 and DD-RSH-CAM."}, {"member": "InSe (R3m)", "note": "None was found in each method."}, {"member": "MoSe2 (P6_3/mmc)", "note": "None was found in each method."}, {"member": "GeSe (Pnma)", "note": "None was found in r²SCAN+rVV10. It has no larger supercell.", "HSE06": 1.24, "DD-RSH-CAM": 1.2}, {"member": "CdSe (P6_3mc)", "note": "It is (+2/0) in HSE06 and DD-RSH-CAM. None is counted, though there may be one, in r²SCAN+rVV10.", "HSE06": 1.56, "DD-RSH-CAM": 1.85}, {"member": "Ge4Se3S (P-1)", "note": "None is counted, though there may be one, in each method."}, {"member": "Sb2Se3 (Pnma)", "note": "It is (+1/−1) in each method.", "r²SCAN+rVV10": 1.09, "HSE06": 1.04, "DD-RSH-CAM": 1.0}, {"member": "WSe2 (P6_3/mmc)", "note": "None was found in each method."}, {"member": "Ge4SeS3 (P-1)", "note": "None is counted, though there may be one, in r²SCAN+rVV10. It isn't settled in HSE06 and DD-RSH-CAM."}, {"member": "As2Se3 (P2_1/c)", "note": "It is (+1/−1) in each method.", "r²SCAN+rVV10": 1.55, "HSE06": 1.44, "DD-RSH-CAM": 1.49}, {"member": "GeSe2 (I-42d)", "note": "None is counted, though there may be one, in r²SCAN+rVV10.", "HSE06": 2.33, "DD-RSH-CAM": 2.72}, {"member": "GeAsSe (Pnna)", "r²SCAN+rVV10": 1.88, "HSE06": 1.74, "DD-RSH-CAM": 1.96}, {"member": "ZnSe (F-43m)", "note": "None was found in each method."}, {"member": "MgZn7Se8 (F-43m)", "note": "None is counted, though there may be one, in r²SCAN and HSE06.", "DD-RSH-CAM": 2.98}, {"member": "MgZn3Se4 (P-43m)", "note": "None is counted, though there may be one, in r²SCAN.", "HSE06": 2.49, "DD-RSH-CAM": 3.05}, {"member": "Zn4SeS3 (P-43m)", "note": "None is counted, though there may be one, in r²SCAN. It has no larger supercell.", "HSE06": 2.99, "DD-RSH-CAM": 3.32}, {"member": "MgZnSe2 (P-4m2)", "note": "It is (+1/−1) in HSE06. None is counted, though there may be one, in r²SCAN+rVV10.", "HSE06": 2.55, "DD-RSH-CAM": 3.15}], "agreement": {"margin": 0.05, "all methods": {"on_each_member's_sign": {"agree": 9, "disagree": 0}, "on_each_pair's_order": {"agree": 36, "disagree": 0}}, "DD-RSH-CAM against HSE06": {"on_each_member's_sign": {"agree": 9, "disagree": 0}, "on_each_pair's_order": {"agree": 36, "disagree": 0}, "mean_difference": 0.262, "mean_absolute_difference_as_percent_of_the_mean_size": 14.5, "mean_absolute_difference_in_changes_between_members_as_percent_of_their_mean_size": 35.3}, "r²SCAN+rVV10 against HSE06": {"on_each_member's_sign": {"agree": 3, "disagree": 0}, "on_each_pair's_order": {"agree": 3, "disagree": 0}, "mean_difference": 0.1, "mean_absolute_difference_as_percent_of_the_mean_size": 7.1, "mean_absolute_difference_in_changes_between_members_as_percent_of_their_mean_size": 12.9}}}, {"quantity": "the acceptor level, at which it turns negative, in eV above the valence-band top", "methods_and_checks": ["Each member is one guest atom in a supercell at one k-point, corrected for the cell's size, and usually by a larger cell in r²SCAN, which in narrow gaps has four. With VASP its structures were searched for in PBEsol and relaxed in r²SCAN, with rVV10 where that is named. The hybrids HSE06 and DD-RSH-CAM, in our DFT code, start mainly from those and from each other's, and r²SCAN's levels are set against HSE06's band edges, so the three aren't independent. Spin–orbit coupling is left out. Where an element has several sites, members may be on different ones. A value that isn't settled is left out, and the members' own records have further doubts. On 104 measured levels r²SCAN was 14% of the gap off on average, which passed our mark. It missed on 3d metals on a site and in Ge. On 105 measured levels HSE06 was 13% of the gap off on average, which passed our mark. It missed on 3d metals on a site, on interstitials and in Ge. On 98 measured levels DD-RSH-CAM was 16% of the gap off on average, which passed our mark. It missed on 3d metals on a site, on interstitials, in Ge, on single acceptors, on interstitial hydrogen and on 3d metals. The tests of the method as it's run here weren't blind: the calculation, and our rules for which values count, were refined after results on those cases had been seen, though nothing was fitted to them. In earlier blind tests against measurement, all three passed our mark on hydrogen and missed it on single donors, and r²SCAN passed it on 3d metals and missed it on single acceptors. A level in the gap is never negative, so the tally of signs says nothing here."], "members": [{"member": "PbSe (Fm-3m)", "note": "A hydrogen-like model gives it in each method.", "r²SCAN+rVV10": 0.0, "HSE06": 0.0, "DD-RSH-CAM": 0.0}, {"member": "Bi2Se3 (R-3m)", "note": "It is (+5/−1) in HSE06. A hydrogen-like model gives it in r²SCAN+rVV10 and DD-RSH-CAM.", "r²SCAN+rVV10": 0.0, "HSE06": 0.07, "DD-RSH-CAM": 0.0}, {"member": "As2Se3 (C2/m)", "note": "A hydrogen-like model gives it in r²SCAN+rVV10. It isn't settled in HSE06 and DD-RSH-CAM.", "r²SCAN+rVV10": 0.0}, {"member": "InSe (R3m)", "note": "It is probably shallower than is given in r²SCAN+rVV10.", "r²SCAN+rVV10": 0.17, "HSE06": 0.3, "DD-RSH-CAM": 0.55}, {"member": "MoSe2 (P6_3/mmc)", "note": "A spread carrier makes it less sure in HSE06 and DD-RSH-CAM.", "r²SCAN+rVV10": 0.24, "HSE06": 0.42, "DD-RSH-CAM": 0.45}, {"member": "GeSe (Pnma)", "note": "It has no larger supercell."}, {"member": "CdSe (P6_3mc)", "note": "It rests on a trapped carrier's orbital in r²SCAN+rVV10.", "r²SCAN+rVV10": 0.18, "HSE06": 0.4, "DD-RSH-CAM": 0.86}, {"member": "Ge4Se3S (P-1)", "note": "It rests on a trapped carrier's orbital in r²SCAN+rVV10.", "r²SCAN+rVV10": 0.16, "HSE06": 0.11, "DD-RSH-CAM": 0.16}, {"member": "Sb2Se3 (Pnma)", "note": "It is (+1/−1) in each method.", "r²SCAN+rVV10": 0.33, "HSE06": 0.4, "DD-RSH-CAM": 0.37}, {"member": "WSe2 (P6_3/mmc)", "note": "A spread carrier makes it less sure in HSE06 and DD-RSH-CAM.", "r²SCAN+rVV10": 0.25, "HSE06": 0.4, "DD-RSH-CAM": 0.45}, {"member": "Ge4SeS3 (P-1)", "note": "It rests on a trapped carrier's orbital in r²SCAN+rVV10. It isn't settled in HSE06 and DD-RSH-CAM.", "r²SCAN+rVV10": 0.2}, {"member": "As2Se3 (P2_1/c)", "note": "It is (+1/−1) in each method.", "r²SCAN+rVV10": 0.45, "HSE06": 0.6, "DD-RSH-CAM": 0.66}, {"member": "GeSe2 (I-42d)", "note": "It rests on a trapped carrier's orbital in r²SCAN+rVV10.", "r²SCAN+rVV10": 0.55, "HSE06": 0.54, "DD-RSH-CAM": 0.89}, {"member": "GeAsSe (Pnna)", "r²SCAN+rVV10": 0.77, "HSE06": 0.79, "DD-RSH-CAM": 0.98}, {"member": "ZnSe (F-43m)", "note": "A hydrogen-like model gives it in r²SCAN and HSE06.", "r²SCAN": 0.11, "HSE06": 0.11, "DD-RSH-CAM": 0.29}, {"member": "MgZn7Se8 (F-43m)", "note": "A hydrogen-like model gives it in HSE06. It rests on a trapped carrier's orbital in r²SCAN.", "r²SCAN": 0.16, "HSE06": 0.13, "DD-RSH-CAM": 0.4}, {"member": "MgZn3Se4 (P-43m)", "note": "It rests on a trapped carrier's orbital in r²SCAN.", "r²SCAN": 0.26, "HSE06": 0.17, "DD-RSH-CAM": 0.64}, {"member": "Zn4SeS3 (P-43m)", "note": "A hydrogen-like model gives it in HSE06. It isn't settled in r²SCAN. It has no larger supercell.", "HSE06": 0.15, "DD-RSH-CAM": 0.51}, {"member": "MgZnSe2 (P-4m2)", "note": "It is (+1/−1) in HSE06. It rests on a trapped carrier's orbital in r²SCAN+rVV10.", "r²SCAN+rVV10": 0.53, "HSE06": 0.39, "DD-RSH-CAM": 0.95}]}, {"quantity": "formation energy from the elements at 0 K, with the Fermi level in mid-gap, in eV", "methods_and_checks": ["The guest comes from its element at 0 K, and any atom that it replaces returns to its own, so no compound limits their chemical potentials. The Fermi level is in the middle of HSE06's gap, and each method has its own lowest charge there. The elements have r²SCAN's structures and magnetic orders in each method, but for weak moments and moves worth under 0.05 eV, and any change that r²SCAN found in a larger supercell is added in each. Unless it's noted otherwise, the r²SCAN and rev-vdW-DF2 values are VASP's, shifted by our DFT code's difference from it on single points in r²SCAN. The HSE06 value comes from the same code and supercells as its levels, with no dispersion forces. The rev-vdW-DF2 value comes from single points in VASP on r²SCAN's structures and spins, at each charge within 0.5 eV of the lowest in r²SCAN. HSE06's and rev-vdW-DF2's formation energies haven't been checked against measurements."], "members": [{"member": "PbSe (Fm-3m)", "r²SCAN+rVV10": 3.44, "HSE06": 3.7, "rev-vdW-DF2": 3.23}, {"member": "Bi2Se3 (R-3m)", "r²SCAN+rVV10": 2.86, "HSE06": 3.11, "rev-vdW-DF2": 2.73}, {"member": "As2Se3 (C2/m)", "r²SCAN+rVV10": 1.82, "rev-vdW-DF2": 1.93}, {"member": "InSe (R3m)", "r²SCAN+rVV10": 2.7, "HSE06": 2.96, "rev-vdW-DF2": 2.48}, {"member": "MoSe2 (P6_3/mmc)", "r²SCAN+rVV10": 1.28, "HSE06": 1.56, "rev-vdW-DF2": 1.24}, {"member": "GeSe (Pnma)", "note": "It has no larger supercell."}, {"member": "CdSe (P6_3mc)", "r²SCAN+rVV10": 3.5, "HSE06": 3.9, "rev-vdW-DF2": 3.08}, {"member": "Ge4Se3S (P-1)", "r²SCAN+rVV10": 1.32, "HSE06": 1.57}, {"member": "Sb2Se3 (Pnma)", "r²SCAN+rVV10": 2.01, "HSE06": 2.27, "rev-vdW-DF2": 2.02}, {"member": "WSe2 (P6_3/mmc)", "r²SCAN+rVV10": 0.89, "HSE06": 1.16, "rev-vdW-DF2": 0.87}, {"member": "Ge4SeS3 (P-1)", "r²SCAN+rVV10": 1.2, "rev-vdW-DF2": 1.27}, {"member": "As2Se3 (P2_1/c)", "r²SCAN+rVV10": 1.63, "HSE06": 1.84, "rev-vdW-DF2": 1.68}, {"member": "GeAsSe (Pnna)", "r²SCAN+rVV10": 2.14, "HSE06": 2.36, "rev-vdW-DF2": 2.06}, {"member": "ZnSe (F-43m)", "r²SCAN": 2.45, "HSE06": 2.65, "rev-vdW-DF2": 1.97}, {"member": "MgZn7Se8 (F-43m)", "r²SCAN": 2.32, "HSE06": 2.54, "rev-vdW-DF2": 1.86}, {"member": "MgZn3Se4 (P-43m)", "r²SCAN": 2.5, "HSE06": 2.71, "rev-vdW-DF2": 1.99}, {"member": "Zn4SeS3 (P-43m)", "note": "It has no larger supercell.", "r²SCAN": 2.24, "HSE06": 2.4, "rev-vdW-DF2": 1.77}, {"member": "MgZnSe2 (P-4m2)", "r²SCAN+rVV10": 2.4, "HSE06": 2.65, "rev-vdW-DF2": 1.94}]}]}